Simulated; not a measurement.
{"formula": "RbBa2BiO", "space_group": "P4/mmm", "property": "band gap", "method": {"name": "HSE06, without phonons or spin–orbit coupling, but for the values that name the coupling", "program": "dft", "known_error": "In our tests on 56 compounds of Tl, Pb or Bi, HSE06 without spin–orbit coupling missed the measured gap by 0.5 eV on average, and was usually too wide."}, "notes": ["The change that spin–orbit coupling makes to the gap is from HSE06 made self-consistent with it.", "In our tests on 16 gaps under 4 eV, HSE06 with the coupling was 0.2 eV narrower than measured on average, and it can be 1 eV narrower in an ionic crystal."], "caution": "Some of these results are doubtful; see the notes after them.", "values": {"band_gap_eV": 0.52, "gap_type": "direct", "valence_top_at": "Γ", "conduction_bottom_at": "Γ", "least_direct_gap_eV": 0.52, "band_gap_with_spin_orbit_eV": 0.0}, "structure": {"cell": {"a": 5.43, "c": 5.446}, "sites": [["Rb", "1a", 0, 0, 0], ["Ba", "2e", 0, 0.5, 0.5], ["Bi", "1c", 0.5, 0.5, 0], ["O", "1b", 0, 0, 0.5]], "relaxed_in": "r²SCAN+rVV10", "starting_structure": "a calculated one from the Alexandria database"}, "ground_state": {"method": "r²SCAN+rVV10", "program": "dft", "energy_above_hull_meV_per_atom": 40, "band_gap_eV": 0.33, "band_gap_with_spin_orbit_eV": 0.0, "magnetic_order": "none"}, "notes_on_the_results": {"notes": ["With the coupling, any gap is under 0.05 eV."]}, "run_times": {"this_property": ["HSE06 single point with band energies (5 atoms, 5×5×5 k-mesh, bands at 2 k-points): 16 s on 16 vCPUs (Intel Xeon).", "HSE06+SOC single point with band energies (5 atoms, 5×5×5 k-mesh, bands at 2 k-points): 3.1 min on 16 vCPUs (Intel Xeon).", "Together these used 54 vCPU-minutes."]}}